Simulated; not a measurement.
{"material": "amorphous Si₀.₆Hf₀.₄O₂ on 4H-SiC", "family": "amorphous insulators on GaN and silicon carbide", "design": {"channel": "4H-SiC", "host": "Si", "guest": "Hf", "share": 0.4, "nitrogen": 0}, "what": "one periodic stack of amorphous Si₀.₆Hf₀.₄O₂ and 4H-SiC(0001), with two interfaces", "formula": "Hf14C120H24O82Si141", "method": "Quenched from the melt with the learned potential PET-MAD, and partly relaxed in r²SCAN with the channel's inner planes held. The barriers use this stack's line-up, HSE06 edges for the channel, and dielectric-dependent PBE0 edges for the vibrating glass. The channel is two mirrored halves, whose backs are capped with hydrogen and face each other across a gap.", "check_against_measurements": {"summary": "Barriers for holes were compared with 18 photoemission values from three groups, mostly of simple oxides on GaN. A change of insulator within one group's values was 0.63 eV off, against 1.03 eV for predicting no change, but among the metal oxides alone it was hardly better than predicting no change. Barriers for electrons failed the same check (1.6 eV off, no better than no change), and oxynitrides, the interface's own dipole and the other properties are unchecked.", "properties": {"barrier for holes": {"bar": "missed, with an error in a change of 0.63 eV, where 0.5 was allowed and predicting no change gives 1.03", "least_change_taken_as_resolved": "0.65 eV"}}, "failed": {"barrier for electrons": "an error in a change of 1.63 eV, against a bar of 0.50 and 1.60 for predicting no change"}}, "known_limit": "Against 12 measured cases on GaN and SiC, ten of this method's conduction edges were within about 0.8 eV, as often high as low. MgO's was about 3 eV too low, and that of an oxide of Al and Ti 1.5 eV too high. So a change in the barrier for electrons between insulators was no better than predicting none.", "caveats": ["By our own rule, a cell is partly crystallised if its cations' strongest Bragg peak is over half a perfect crystal's. Glassy ones have 0.15 to 0.4 of it, and some lie between.", "The hybrid's gaps of these glasses can miss those of real films by about 2 eV either way. Silica's is 9.9 eV against a measured 8.9 (Afanas'ev and Stesmans, 2000), and MgO's barriers on GaN are 2.3 eV for holes and 0.1 for electrons, against a measured 1.2 and 2.8 (Supardan and colleagues, 2019)."], "against_photoemission": "This very pair wasn't compared. In the check's SiO₂ on 4H-SiC, the insulator's conduction edge over the channel's valence edge is 0.13 eV above one group's measured value, and the barrier for holes is 0.88 eV above one group's measured value. This design may miss by another amount.", "quench_ps": 13.8, "partly_crystallised": false, "strongest_bragg_peak_of_the_cations": 0.177, "barriers_ev": {"electrons": 2.171, "holes": 2.672}, "r2scan_gap_at_one_k_point_ev": 1.955, "largest_force_left_ev_angstrom": 0.114, "structure_from_learned_potential": {"lattice_angstrom": [[9.228, 5.328, 0.0], [-9.228, 5.328, 0.0], [0.0, 0.0, 45.639]], "sites_fractional": [["Si", 0.9943, 0.4947, 0.6014], ["Si", 0.1678, 0.8344, 0.5986], ["Si", 0.0039, 0.9998, 0.5998], ["Si", 0.1693, 0.337, 0.5984], ["Si", 0.3354, 0.6675, 0.6016], ["Si", 0.3354, 0.1684, 0.5987], ["Si", 0.4984, 0.5094, 0.6016], ["Si", 0.6724, 0.8368, 0.6028], ["Si", 0.4995, 0.0038, 0.6022], ["Si", 0.664, 0.3349, 0.6], ["Si", 0.8337, 0.6703, 0.6021], ["Si", 0.8371, 0.1685, 0.5997], ["C", 0.1655, 0.6637, 0.5881], ["C", 0.3354, 0.002, 0.5857], ["C", 0.1677, 0.1679, 0.5863], ["C", 0.3336, 0.5041, 0.5859], ["C", 0.5026, 0.8365, 0.5888], ["C", 0.4987, 0.3392, 0.5873], ["C", 0.6679, 0.6698, 0.5874], ["C", 0.837, 0.0013, 0.5874], ["C", 0.6674, 0.1676, 0.5872], ["C", 0.8326, 0.5024, 0.5876], ["C", 0.0002, 0.8333, 0.5862], ["C", 0.0012, 0.3348, 0.5858], ["Si", 0.1664, 0.6654, 0.5458], ["Si", 0.3342, 0.0004, 0.5449], ["Si", 0.1666, 0.1665, 0.5448], ["Si", 0.3338, 0.5013, 0.545], ["Si", 0.5006, 0.8339, 0.5463], ["Si", 0.4998, 0.335, 0.5455], ["Si", 0.6667, 0.6671, 0.5459], ["Si", 0.8336, 0.9996, 0.5456], ["Si", 0.6664, 0.1663, 0.5456], ["Si", 0.8333, 0.5007, 0.5458], ["Si", 0.9994, 0.8331, 0.5451], ["Si", 0.0, 0.3338, 0.5449], ["C", 0.1667, 0.5, 0.5316], ["C", 0.3333, 0.8333, 0.5316], ["C", 0.1667, 1.0, 0.5316], ["C", 0.3333, 0.3333, 0.5316], ["C", 0.5, 0.6667, 0.5316], ["C", 0.5, 0.1667, 0.5316], ["C", 0.6667, 0.5, 0.5316], ["C", 0.8333, 0.8333, 0.5316], ["C", 0.6667, 1.0, 0.5316], ["C", 0.8333, 0.3333, 0.5316], ["C", 0.0, 0.6667, 0.5316], ["C", 0.0, 0.1667, 0.5316], ["Si", 0.1667, 0.5, 0.4901], ["Si", 0.3333, 0.8333, 0.4901], ["Si", 0.1667, 1.0, 0.4901], ["Si", 0.3333, 0.3333, 0.4901], ["Si", 0.5, 0.6667, 0.4901], ["Si", 0.5, 0.1667, 0.4901], ["Si", 0.6667, 0.5, 0.4901], ["Si", 0.8333, 0.8333, 0.4901], ["Si", 0.6667, 1.0, 0.4901], ["Si", 0.8333, 0.3333, 0.4901], ["Si", 0.0, 0.6667, 0.4901], ["Si", 0.0, 0.1667, 0.4901], ["C", 0.1667, 0.6667, 0.4763], ["C", 0.3333, 0.0, 0.4763], ["C", 0.1667, 0.1667, 0.4763], ["C", 0.3333, 0.5, 0.4763], ["C", 0.5, 0.8333, 0.4763], ["C", 0.5, 0.3333, 0.4763], ["C", 0.6667, 0.6667, 0.4763], ["C", 0.8333, 0.0, 0.4763], ["C", 0.6667, 0.1667, 0.4763], ["C", 0.8333, 0.5, 0.4763], ["C", 0.0, 0.8333, 0.4763], ["C", 0.0, 0.3333, 0.4763], ["Si", 0.1667, 0.6667, 0.4349], ["Si", 0.3333, 0.0, 0.4349], ["Si", 0.1667, 0.1667, 0.4349], ["Si", 0.3333, 0.5, 0.4349], ["Si", 0.5, 0.8333, 0.4349], ["Si", 0.5, 0.3333, 0.4349], ["Si", 0.6667, 0.6667, 0.4349], ["Si", 0.8333, 0.0, 0.4349], ["Si", 0.6667, 0.1667, 0.4349], ["Si", 0.8333, 0.5, 0.4349], ["Si", 0.0, 0.8333, 0.4349], ["Si", 0.0, 0.3333, 0.4349], ["C", 1.0, 0.5, 0.4213], ["C", 0.1667, 0.8333, 0.4213], ["C", 0.0, 0.0, 0.4213], ["C", 0.1667, 0.3333, 0.4213], ["C", 0.3333, 0.6667, 0.4213], ["C", 0.3333, 0.1667, 0.4213], ["C", 0.5, 0.5, 0.4213], ["C", 0.6667, 0.8333, 0.4213], ["C", 0.5, 1.0, 0.4213], ["C", 0.6667, 0.3333, 0.4213], ["C", 0.8333, 0.6667, 0.4213], ["C", 0.8333, 0.1667, 0.4213], ["Si", 1.0, 0.5, 0.3798], ["Si", 0.1667, 0.8333, 0.3798], ["Si", 0.0, 0.0, 0.3798], ["Si", 0.1667, 0.3333, 0.3798], ["Si", 0.3333, 0.6667, 0.3798], ["Si", 0.3333, 0.1667, 0.3798], ["Si", 0.5, 0.5, 0.3798], ["Si", 0.6667, 0.8333, 0.3798], ["Si", 0.5, 1.0, 0.3798], ["Si", 0.6667, 0.3333, 0.3798], ["Si", 0.8333, 0.6667, 0.3798], ["Si", 0.8333, 0.1667, 0.3798], ["C", 0.1667, 0.6667, 0.366], ["C", 0.3333, 0.0, 0.366], ["C", 0.1667, 0.1667, 0.366], ["C", 0.3333, 0.5, 0.366], ["C", 0.5, 0.8333, 0.366], ["C", 0.5, 0.3333, 0.366], ["C", 0.6667, 0.6667, 0.366], ["C", 0.8333, 0.0, 0.366], ["C", 0.6667, 0.1667, 0.366], ["C", 0.8333, 0.5, 0.366], ["C", 0.0, 0.8333, 0.366], ["C", 0.0, 0.3333, 0.366], ["H", 0.1667, 0.6667, 0.3425], ["H", 0.3333, 0.0, 0.3425], ["H", 0.1667, 0.1667, 0.3425], ["H", 0.3333, 0.5, 0.3425], ["H", 0.5, 0.8333, 0.3425], ["H", 0.5, 0.3333, 0.3425], ["H", 0.6667, 0.6667, 0.3425], ["H", 0.8333, 0.0, 0.3425], ["H", 0.6667, 0.1667, 0.3425], ["H", 0.8333, 0.5, 0.3425], ["H", 0.0, 0.8333, 0.3425], ["H", 0.0, 0.3333, 0.3425], ["Si", 0.9942, 0.5028, 0.9979], ["Si", 0.1719, 0.8404, 0.9984], ["Si", 0.0055, 0.0021, 0.0014], ["Si", 0.1653, 0.3373, 0.0012], ["Si", 0.3337, 0.6686, 0.007], ["Si", 0.3347, 0.1719, 0.9999], ["Si", 0.502, 0.5025, 0.0024], ["Si", 0.6724, 0.8332, 0.9988], ["Si", 0.4985, 0.0054, 0.9965], ["Si", 0.664, 0.3405, 0.9977], ["Si", 0.8344, 0.6705, 0.0004], ["Si", 0.8413, 0.1727, 0.9979], ["C", 0.166, 0.669, 0.0124], ["C", 0.3357, 0.0046, 0.0133], ["C", 0.1686, 0.1715, 0.0143], ["C", 0.3332, 0.5022, 0.0149], ["C", 0.5036, 0.8376, 0.0112], ["C", 0.4995, 0.3348, 0.0149], ["C", 0.6686, 0.67, 0.0148], ["C", 0.8352, 0.0024, 0.0128], ["C", 0.669, 0.1704, 0.0103], ["C", 0.8313, 0.5026, 0.0134], ["C", 0.0037, 0.8342, 0.014], ["C", 0.9998, 0.3391, 0.0138], ["Si", 0.1655, 0.6668, 0.0553], ["Si", 0.334, 0.0014, 0.0546], ["Si", 0.167, 0.1672, 0.0554], ["Si", 0.3329, 0.4997, 0.0564], ["Si", 0.5015, 0.8351, 0.055], ["Si", 0.5004, 0.333, 0.0554], ["Si", 0.6678, 0.6675, 0.0556], ["Si", 0.8336, 0.0005, 0.0547], ["Si", 0.667, 0.1678, 0.0535], ["Si", 0.8324, 0.4997, 0.0547], ["Si", 0.0009, 0.8334, 0.0552], ["Si", 0.9989, 0.334, 0.0549], ["C", 0.1667, 0.5, 0.0688], ["C", 0.3333, 0.8333, 0.0688], ["C", 0.1667, 1.0, 0.0688], ["C", 0.3333, 0.3333, 0.0688], ["C", 0.5, 0.6667, 0.0688], ["C", 0.5, 0.1667, 0.0688], ["C", 0.6667, 0.5, 0.0688], ["C", 0.8333, 0.8333, 0.0688], ["C", 0.6667, 1.0, 0.0688], ["C", 0.8333, 0.3333, 0.0688], ["C", 0.0, 0.6667, 0.0688], ["C", 0.0, 0.1667, 0.0688], ["Si", 0.1667, 0.5, 0.1103], ["Si", 0.3333, 0.8333, 0.1103], ["Si", 0.1667, 1.0, 0.1103], ["Si", 0.3333, 0.3333, 0.1103], ["Si", 0.5, 0.6667, 0.1103], ["Si", 0.5, 0.1667, 0.1103], ["Si", 0.6667, 0.5, 0.1103], ["Si", 0.8333, 0.8333, 0.1103], ["Si", 0.6667, 1.0, 0.1103], ["Si", 0.8333, 0.3333, 0.1103], ["Si", 0.0, 0.6667, 0.1103], ["Si", 0.0, 0.1667, 0.1103], ["C", 0.1667, 0.6667, 0.1242], ["C", 0.3333, 0.0, 0.1242], ["C", 0.1667, 0.1667, 0.1242], ["C", 0.3333, 0.5, 0.1242], ["C", 0.5, 0.8333, 0.1242], ["C", 0.5, 0.3333, 0.1242], ["C", 0.6667, 0.6667, 0.1242], ["C", 0.8333, 0.0, 0.1242], ["C", 0.6667, 0.1667, 0.1242], ["C", 0.8333, 0.5, 0.1242], ["C", 0.0, 0.8333, 0.1242], ["C", 0.0, 0.3333, 0.1242], ["Si", 0.1667, 0.6667, 0.1655], ["Si", 0.3333, 0.0, 0.1655], ["Si", 0.1667, 0.1667, 0.1655], ["Si", 0.3333, 0.5, 0.1655], ["Si", 0.5, 0.8333, 0.1655], ["Si", 0.5, 0.3333, 0.1655], ["Si", 0.6667, 0.6667, 0.1655], ["Si", 0.8333, 0.0, 0.1655], ["Si", 0.6667, 0.1667, 0.1655], ["Si", 0.8333, 0.5, 0.1655], ["Si", 0.0, 0.8333, 0.1655], ["Si", 0.0, 0.3333, 0.1655], ["C", 1.0, 0.5, 0.1792], ["C", 0.1667, 0.8333, 0.1792], ["C", 0.0, 0.0, 0.1792], ["C", 0.1667, 0.3333, 0.1792], ["C", 0.3333, 0.6667, 0.1792], ["C", 0.3333, 0.1667, 0.1792], ["C", 0.5, 0.5, 0.1792], ["C", 0.6667, 0.8333, 0.1792], ["C", 0.5, 1.0, 0.1792], ["C", 0.6667, 0.3333, 0.1792], ["C", 0.8333, 0.6667, 0.1792], ["C", 0.8333, 0.1667, 0.1792], ["Si", 1.0, 0.5, 0.2207], ["Si", 0.1667, 0.8333, 0.2207], ["Si", 0.0, 0.0, 0.2207], ["Si", 0.1667, 0.3333, 0.2207], ["Si", 0.3333, 0.6667, 0.2207], ["Si", 0.3333, 0.1667, 0.2207], ["Si", 0.5, 0.5, 0.2207], ["Si", 0.6667, 0.8333, 0.2207], ["Si", 0.5, 1.0, 0.2207], ["Si", 0.6667, 0.3333, 0.2207], ["Si", 0.8333, 0.6667, 0.2207], ["Si", 0.8333, 0.1667, 0.2207], ["C", 0.1667, 0.6667, 0.2345], ["C", 0.3333, 0.0, 0.2345], ["C", 0.1667, 0.1667, 0.2345], ["C", 0.3333, 0.5, 0.2345], ["C", 0.5, 0.8333, 0.2345], ["C", 0.5, 0.3333, 0.2345], ["C", 0.6667, 0.6667, 0.2345], ["C", 0.8333, 0.0, 0.2345], ["C", 0.6667, 0.1667, 0.2345], ["C", 0.8333, 0.5, 0.2345], ["C", 0.0, 0.8333, 0.2345], ["C", 0.0, 0.3333, 0.2345], ["H", 0.1667, 0.6667, 0.2579], ["H", 0.3333, 0.0, 0.2579], ["H", 0.1667, 0.1667, 0.2579], ["H", 0.3333, 0.5, 0.2579], ["H", 0.5, 0.8333, 0.2579], ["H", 0.5, 0.3333, 0.2579], ["H", 0.6667, 0.6667, 0.2579], ["H", 0.8333, 0.0, 0.2579], ["H", 0.6667, 0.1667, 0.2579], ["H", 0.8333, 0.5, 0.2579], ["H", 0.0, 0.8333, 0.2579], ["H", 0.0, 0.3333, 0.2579], ["O", 0.0149, 0.023, 0.8645], ["Si", 0.5152, 0.6061, 0.9002], ["O", 0.4906, 0.5012, 0.9677], ["O", 0.921, 0.9409, 0.7037], ["Si", 0.589, 0.9109, 0.8775], ["O", 0.7378, 0.3353, 0.905], ["O", 0.1646, 0.3457, 0.9658], ["Hf", 0.808, 0.9483, 0.7456], ["O", 0.6918, 0.8425, 0.6382], ["O", 0.0261, 0.9978, 0.6366], ["O", 0.2532, 0.0477, 0.7856], ["O", 0.1784, 0.187, 0.6763], ["Hf", 0.9768, 0.8265, 0.8766], ["O", 0.4576, 0.1814, 0.911], ["Si", 0.191, 0.7188, 0.8735], ["O", 0.0254, 0.336, 0.8039], ["O", 0.7456, 0.2128, 0.8094], ["Si", 0.9054, 0.0761, 0.8548], ["O", 0.3467, 0.1855, 0.7353], ["O", 0.9712, 0.4631, 0.6371], ["O", 0.9053, 0.5079, 0.8253], ["O", 0.0334, 0.3853, 0.9199], ["Si", 0.8737, 0.185, 0.7988], ["Si", 0.7621, 0.7531, 0.9425], ["O", 0.1572, 0.6208, 0.7513], ["O", 0.151, 0.9785, 0.9151], ["O", 0.286, 0.8034, 0.9021], ["Hf", 0.5772, 0.2053, 0.6706], ["O", 0.6449, 0.3231, 0.635], ["O", 0.8258, 0.6504, 0.7008], ["O", 0.0152, 0.9963, 0.7603], ["Hf", 0.0798, 0.4248, 0.8433], ["O", 0.5908, 0.3632, 0.6957], ["O", 0.3659, 0.3517, 0.7742], ["O", 0.0365, 0.3384, 0.6795], ["O", 0.3577, 0.7692, 0.7922], ["Si", 0.7074, 0.495, 0.7167], ["O", 0.857, 0.7221, 0.8418], ["O", 0.9391, 0.6739, 0.9064], ["O", 0.1199, 0.8627, 0.7401], ["O", 0.151, 0.2561, 0.7264], ["Hf", 0.7948, 0.7832, 0.6705], ["O", 0.2637, 0.4139, 0.8455], ["O", 0.5332, 0.242, 0.7836], ["O", 0.8392, 0.6875, 0.6375], ["O", 0.3857, 0.583, 0.754], ["O", 0.7751, 0.2683, 0.6798], ["Hf", 0.4779, 0.3531, 0.9392], ["Hf", 0.3512, 0.4001, 0.7316], ["O", 0.1356, 0.6851, 0.6894], ["Si", 0.4067, 0.7475, 0.8241], ["O", 0.6549, 0.6292, 0.9198], ["O", 0.0652, 0.5515, 0.8791], ["Hf", 0.9267, 0.4925, 0.9191], ["Si", 0.434, 0.4937, 0.8399], ["O", 0.0227, 0.7773, 0.7943], ["O", 0.5205, 0.7635, 0.898], ["O", 0.1792, 0.3429, 0.6339], ["O", 0.6463, 0.3578, 0.9627], ["Si", 0.8952, 0.6497, 0.815], ["O", 0.4671, 0.6341, 0.8168], ["Si", 0.1797, 0.0623, 0.6543], ["Hf", 0.0261, 0.6501, 0.7252], ["O", 0.5392, 0.5751, 0.8669], ["Si", 0.0372, 0.0111, 0.9314], ["O", 0.4827, 0.5329, 0.6365], ["Hf", 0.3256, 0.962, 0.9305], ["Hf", 0.1292, 0.0601, 0.718], ["O", 0.4854, 0.0102, 0.6382], ["Si", 0.9077, 0.3168, 0.6576], ["Si", 0.4508, 0.6257, 0.6635], ["O", 0.9805, 0.5132, 0.9631], ["O", 0.5694, 0.039, 0.8925], ["O", 0.6847, 0.8226, 0.963], ["O", 0.8556, 0.1793, 0.6354], ["O", 0.4666, 0.0026, 0.6939], ["O", 0.6793, 0.9488, 0.7135], ["O", 0.5898, 0.2526, 0.8563], ["O", 0.3382, 0.1811, 0.9637], ["O", 0.3952, 0.4521, 0.9133], ["Si", 0.3264, 0.6975, 0.7593], ["O", 0.1873, 0.8484, 0.9632], ["O", 0.0209, 0.9982, 0.9664], ["Si", 0.1787, 0.3386, 0.6689], ["O", 0.4219, 0.8386, 0.7392], ["O", 0.3262, 0.157, 0.6353], ["O", 0.8783, 0.1858, 0.9626], ["O", 0.752, 0.5613, 0.7933], ["O", 0.831, 0.4753, 0.7337], ["O", 0.8396, 0.1205, 0.7658], ["Si", 0.0293, 0.2732, 0.9424], ["Si", 0.5955, 0.206, 0.8897], ["O", 0.2027, 0.9769, 0.6814], ["O", 0.3242, 0.4742, 0.6836], ["O", 0.4805, 0.9966, 0.9612], ["O", 0.8744, 0.059, 0.8195], ["O", 0.8301, 0.684, 0.9646], ["O", 0.5174, 0.4319, 0.8207], ["O", 0.5176, 0.8798, 0.8443], ["O", 0.9551, 0.2436, 0.8626], ["O", 0.5953, 0.6617, 0.683], ["O", 0.757, 0.9685, 0.8727], ["Hf", 0.2952, 0.8349, 0.6666], ["O", 0.8779, 0.8793, 0.9202], ["Si", 0.1011, 0.9161, 0.7733], ["Si", 0.3785, 0.2018, 0.7712], ["Si", 0.5127, 0.8909, 0.7092], ["O", 0.5902, 0.5074, 0.739], ["O", 0.1763, 0.8427, 0.6339], ["O", 0.69, 0.7774, 0.7694], ["O", 0.4331, 0.7594, 0.6845], ["Hf", 0.6704, 0.3402, 0.8174], ["O", 0.0545, 0.1627, 0.9225], ["Hf", 0.5743, 0.5712, 0.7815], ["O", 0.2634, 0.6686, 0.8454], ["O", 0.1424, 0.8238, 0.8585], ["O", 0.3427, 0.6697, 0.6387]]}, "structure_after_r2scan": {"lattice_angstrom": [[9.228, 5.328, 0.0], [-9.228, 5.328, 0.0], [0.0, 0.0, 45.639]], "sites_fractional": [["Si", 0.9922, 0.492, 0.6014], ["Si", 0.1656, 0.8328, 0.5986], ["Si", 0.0014, 0.9977, 0.5995], ["Si", 0.1672, 0.3339, 0.5983], ["Si", 0.3334, 0.665, 0.6015], ["Si", 0.333, 0.1654, 0.5988], ["Si", 0.4965, 0.5066, 0.6016], ["Si", 0.6704, 0.8344, 0.6026], ["Si", 0.4975, 0.0008, 0.6021], ["Si", 0.6621, 0.332, 0.6001], ["Si", 0.8318, 0.6675, 0.6018], ["Si", 0.8349, 0.1662, 0.5996], ["C", 0.1637, 0.662, 0.5884], ["C", 0.3338, 0.0, 0.5857], ["C", 0.1661, 0.1657, 0.5861], ["C", 0.3316, 0.5014, 0.586], ["C", 0.5007, 0.8339, 0.5888], ["C", 0.4969, 0.3367, 0.5875], ["C", 0.666, 0.6672, 0.5873], ["C", 0.8349, 0.9995, 0.5873], ["C", 0.6657, 0.1653, 0.5872], ["C", 0.8309, 0.4998, 0.5876], ["C", 0.9984, 0.8314, 0.5861], ["C", 0.9998, 0.3326, 0.5859], ["Si", 0.1659, 0.665, 0.5459], ["Si", 0.3339, 0.0001, 0.545], ["Si", 0.1664, 0.1661, 0.5449], ["Si", 0.3334, 0.5009, 0.5451], ["Si", 0.5003, 0.8334, 0.5463], ["Si", 0.4994, 0.3345, 0.5456], ["Si", 0.6664, 0.6666, 0.5459], ["Si", 0.8334, 0.9994, 0.5456], ["Si", 0.6661, 0.1658, 0.5457], ["Si", 0.8329, 0.5002, 0.5459], ["Si", 0.9991, 0.8327, 0.5451], ["Si", 0.9999, 0.3335, 0.545], ["C", 0.1667, 0.5, 0.5316], ["C", 0.3333, 0.8333, 0.5316], ["C", 0.1667, 1.0, 0.5316], ["C", 0.3333, 0.3333, 0.5316], ["C", 0.5, 0.6667, 0.5316], ["C", 0.5, 0.1667, 0.5316], ["C", 0.6667, 0.5, 0.5316], ["C", 0.8333, 0.8333, 0.5316], ["C", 0.6667, 1.0, 0.5316], ["C", 0.8333, 0.3333, 0.5316], ["C", 0.0, 0.6667, 0.5316], ["C", 0.0, 0.1667, 0.5316], ["Si", 0.1667, 0.5, 0.4901], ["Si", 0.3333, 0.8333, 0.4901], ["Si", 0.1667, 1.0, 0.4901], ["Si", 0.3333, 0.3333, 0.4901], ["Si", 0.5, 0.6667, 0.4901], ["Si", 0.5, 0.1667, 0.4901], ["Si", 0.6667, 0.5, 0.4901], ["Si", 0.8333, 0.8333, 0.4901], ["Si", 0.6667, 1.0, 0.4901], ["Si", 0.8333, 0.3333, 0.4901], ["Si", 0.0, 0.6667, 0.4901], ["Si", 0.0, 0.1667, 0.4901], ["C", 0.1667, 0.6667, 0.4763], ["C", 0.3333, 0.0, 0.4763], ["C", 0.1667, 0.1667, 0.4763], ["C", 0.3333, 0.5, 0.4763], ["C", 0.5, 0.8333, 0.4763], ["C", 0.5, 0.3333, 0.4763], ["C", 0.6667, 0.6667, 0.4763], ["C", 0.8333, 0.0, 0.4763], ["C", 0.6667, 0.1667, 0.4763], ["C", 0.8333, 0.5, 0.4763], ["C", 0.0, 0.8333, 0.4763], ["C", 0.0, 0.3333, 0.4763], ["Si", 0.1667, 0.6667, 0.4349], ["Si", 0.3333, 0.0, 0.4349], ["Si", 0.1667, 0.1667, 0.4349], ["Si", 0.3333, 0.5, 0.4349], ["Si", 0.5, 0.8333, 0.4349], ["Si", 0.5, 0.3333, 0.4349], ["Si", 0.6667, 0.6667, 0.4349], ["Si", 0.8333, 0.0, 0.4349], ["Si", 0.6667, 0.1667, 0.4349], ["Si", 0.8333, 0.5, 0.4349], ["Si", 0.0, 0.8333, 0.4349], ["Si", 0.0, 0.3333, 0.4349], ["C", 1.0, 0.5, 0.4213], ["C", 0.1667, 0.8333, 0.4213], ["C", 0.0, 0.0, 0.4213], ["C", 0.1667, 0.3333, 0.4213], ["C", 0.3333, 0.6667, 0.4213], ["C", 0.3333, 0.1667, 0.4213], ["C", 0.5, 0.5, 0.4213], ["C", 0.6667, 0.8333, 0.4213], ["C", 0.5, 1.0, 0.4213], ["C", 0.6667, 0.3333, 0.4213], ["C", 0.8333, 0.6667, 0.4213], ["C", 0.8333, 0.1667, 0.4213], ["Si", 1.0, 0.5, 0.3798], ["Si", 0.1667, 0.8333, 0.3798], ["Si", 0.0, 0.0, 0.3798], ["Si", 0.1667, 0.3333, 0.3798], ["Si", 0.3333, 0.6667, 0.3798], ["Si", 0.3333, 0.1667, 0.3798], ["Si", 0.5, 0.5, 0.3798], ["Si", 0.6667, 0.8333, 0.3798], ["Si", 0.5, 1.0, 0.3798], ["Si", 0.6667, 0.3333, 0.3798], ["Si", 0.8333, 0.6667, 0.3798], ["Si", 0.8333, 0.1667, 0.3798], ["C", 0.1667, 0.6667, 0.366], ["C", 0.3333, 0.0, 0.366], ["C", 0.1667, 0.1667, 0.366], ["C", 0.3333, 0.5, 0.366], ["C", 0.5, 0.8333, 0.366], ["C", 0.5, 0.3333, 0.366], ["C", 0.6667, 0.6667, 0.366], ["C", 0.8333, 0.0, 0.366], ["C", 0.6667, 0.1667, 0.366], ["C", 0.8333, 0.5, 0.366], ["C", 0.0, 0.8333, 0.366], ["C", 0.0, 0.3333, 0.366], ["H", 0.1667, 0.6667, 0.3425], ["H", 0.3333, 0.0, 0.3425], ["H", 0.1667, 0.1667, 0.3425], ["H", 0.3333, 0.5, 0.3425], ["H", 0.5, 0.8333, 0.3425], ["H", 0.5, 0.3333, 0.3425], ["H", 0.6667, 0.6667, 0.3425], ["H", 0.8333, 0.0, 0.3425], ["H", 0.6667, 0.1667, 0.3425], ["H", 0.8333, 0.5, 0.3425], ["H", 0.0, 0.8333, 0.3425], ["H", 0.0, 0.3333, 0.3425], ["Si", 0.9936, 0.4982, 0.9982], ["Si", 0.1704, 0.8353, 0.9988], ["Si", 0.0047, 0.9981, 0.0013], ["Si", 0.1652, 0.3331, 0.0014], ["Si", 0.3331, 0.6657, 0.0068], ["Si", 0.3332, 0.1675, 0.0004], ["Si", 0.5008, 0.4986, 0.0019], ["Si", 0.6713, 0.8298, 0.9989], ["Si", 0.4974, 0.0006, 0.9965], ["Si", 0.6643, 0.3368, 0.9976], ["Si", 0.8335, 0.6668, 0.0007], ["Si", 0.8416, 0.1691, 0.9977], ["C", 0.165, 0.6651, 0.0128], ["C", 0.3349, 0.0009, 0.0134], ["C", 0.1674, 0.1675, 0.0145], ["C", 0.3329, 0.4995, 0.0147], ["C", 0.5032, 0.8345, 0.0115], ["C", 0.4994, 0.3317, 0.0147], ["C", 0.6671, 0.6663, 0.0147], ["C", 0.8348, 0.9993, 0.0126], ["C", 0.6691, 0.1671, 0.01], ["C", 0.831, 0.4996, 0.0134], ["C", 0.0026, 0.8311, 0.0141], ["C", 0.9998, 0.3355, 0.0138], ["Si", 0.1653, 0.6659, 0.0554], ["Si", 0.3338, 0.0008, 0.0546], ["Si", 0.1666, 0.1664, 0.0554], ["Si", 0.3328, 0.4993, 0.0563], ["Si", 0.5012, 0.8343, 0.0551], ["Si", 0.5005, 0.3326, 0.0553], ["Si", 0.6673, 0.6667, 0.0554], ["Si", 0.8336, 0.9998, 0.0545], ["Si", 0.667, 0.1672, 0.0534], ["Si", 0.8322, 0.4991, 0.0547], ["Si", 0.0008, 0.8329, 0.0551], ["Si", 0.9989, 0.3333, 0.0549], ["C", 0.1667, 0.5, 0.0688], ["C", 0.3333, 0.8333, 0.0688], ["C", 0.1667, 1.0, 0.0688], ["C", 0.3333, 0.3333, 0.0688], ["C", 0.5, 0.6667, 0.0688], ["C", 0.5, 0.1667, 0.0688], ["C", 0.6667, 0.5, 0.0688], ["C", 0.8333, 0.8333, 0.0688], ["C", 0.6667, 1.0, 0.0688], ["C", 0.8333, 0.3333, 0.0688], ["C", 0.0, 0.6667, 0.0688], ["C", 0.0, 0.1667, 0.0688], ["Si", 0.1667, 0.5, 0.1103], ["Si", 0.3333, 0.8333, 0.1103], ["Si", 0.1667, 1.0, 0.1103], ["Si", 0.3333, 0.3333, 0.1103], ["Si", 0.5, 0.6667, 0.1103], ["Si", 0.5, 0.1667, 0.1103], ["Si", 0.6667, 0.5, 0.1103], ["Si", 0.8333, 0.8333, 0.1103], ["Si", 0.6667, 1.0, 0.1103], ["Si", 0.8333, 0.3333, 0.1103], ["Si", 0.0, 0.6667, 0.1103], ["Si", 0.0, 0.1667, 0.1103], ["C", 0.1667, 0.6667, 0.1242], ["C", 0.3333, 0.0, 0.1242], ["C", 0.1667, 0.1667, 0.1242], ["C", 0.3333, 0.5, 0.1242], ["C", 0.5, 0.8333, 0.1242], ["C", 0.5, 0.3333, 0.1242], ["C", 0.6667, 0.6667, 0.1242], ["C", 0.8333, 0.0, 0.1242], ["C", 0.6667, 0.1667, 0.1242], ["C", 0.8333, 0.5, 0.1242], ["C", 0.0, 0.8333, 0.1242], ["C", 0.0, 0.3333, 0.1242], ["Si", 0.1667, 0.6667, 0.1655], ["Si", 0.3333, 0.0, 0.1655], ["Si", 0.1667, 0.1667, 0.1655], ["Si", 0.3333, 0.5, 0.1655], ["Si", 0.5, 0.8333, 0.1655], ["Si", 0.5, 0.3333, 0.1655], ["Si", 0.6667, 0.6667, 0.1655], ["Si", 0.8333, 0.0, 0.1655], ["Si", 0.6667, 0.1667, 0.1655], ["Si", 0.8333, 0.5, 0.1655], ["Si", 0.0, 0.8333, 0.1655], ["Si", 0.0, 0.3333, 0.1655], ["C", 1.0, 0.5, 0.1792], ["C", 0.1667, 0.8333, 0.1792], ["C", 0.0, 0.0, 0.1792], ["C", 0.1667, 0.3333, 0.1792], ["C", 0.3333, 0.6667, 0.1792], ["C", 0.3333, 0.1667, 0.1792], ["C", 0.5, 0.5, 0.1792], ["C", 0.6667, 0.8333, 0.1792], ["C", 0.5, 1.0, 0.1792], ["C", 0.6667, 0.3333, 0.1792], ["C", 0.8333, 0.6667, 0.1792], ["C", 0.8333, 0.1667, 0.1792], ["Si", 1.0, 0.5, 0.2207], ["Si", 0.1667, 0.8333, 0.2207], ["Si", 0.0, 0.0, 0.2207], ["Si", 0.1667, 0.3333, 0.2207], ["Si", 0.3333, 0.6667, 0.2207], ["Si", 0.3333, 0.1667, 0.2207], ["Si", 0.5, 0.5, 0.2207], ["Si", 0.6667, 0.8333, 0.2207], ["Si", 0.5, 1.0, 0.2207], ["Si", 0.6667, 0.3333, 0.2207], ["Si", 0.8333, 0.6667, 0.2207], ["Si", 0.8333, 0.1667, 0.2207], ["C", 0.1667, 0.6667, 0.2345], ["C", 0.3333, 0.0, 0.2345], ["C", 0.1667, 0.1667, 0.2345], ["C", 0.3333, 0.5, 0.2345], ["C", 0.5, 0.8333, 0.2345], ["C", 0.5, 0.3333, 0.2345], ["C", 0.6667, 0.6667, 0.2345], ["C", 0.8333, 0.0, 0.2345], ["C", 0.6667, 0.1667, 0.2345], ["C", 0.8333, 0.5, 0.2345], ["C", 0.0, 0.8333, 0.2345], ["C", 0.0, 0.3333, 0.2345], ["H", 0.1667, 0.6667, 0.2579], ["H", 0.3333, 0.0, 0.2579], ["H", 0.1667, 0.1667, 0.2579], ["H", 0.3333, 0.5, 0.2579], ["H", 0.5, 0.8333, 0.2579], ["H", 0.5, 0.3333, 0.2579], ["H", 0.6667, 0.6667, 0.2579], ["H", 0.8333, 0.0, 0.2579], ["H", 0.6667, 0.1667, 0.2579], ["H", 0.8333, 0.5, 0.2579], ["H", 0.0, 0.8333, 0.2579], ["H", 0.0, 0.3333, 0.2579], ["O", 0.0127, 0.9982, 0.8668], ["Si", 0.5158, 0.5888, 0.8992], ["O", 0.4878, 0.4905, 0.9671], ["O", 0.9072, 0.9345, 0.7039], ["Si", 0.5802, 0.8885, 0.8763], ["O", 0.7339, 0.3054, 0.9048], ["O", 0.1667, 0.3368, 0.9659], ["Hf", 0.7976, 0.9526, 0.7458], ["O", 0.6888, 0.8392, 0.638], ["O", 0.0216, 0.9954, 0.6363], ["O", 0.2425, 0.039, 0.7846], ["O", 0.173, 0.179, 0.6765], ["Hf", 0.9701, 0.7995, 0.8762], ["O", 0.4533, 0.1602, 0.9128], ["Si", 0.1817, 0.6899, 0.8741], ["O", 0.023, 0.3275, 0.8105], ["O", 0.7391, 0.1844, 0.8148], ["Si", 0.9029, 0.0499, 0.8567], ["O", 0.3373, 0.1739, 0.7345], ["O", 0.9679, 0.4585, 0.6372], ["O", 0.8461, 0.4866, 0.8181], ["O", 0.0421, 0.3794, 0.9203], ["Si", 0.8748, 0.1735, 0.8027], ["Si", 0.7586, 0.7448, 0.943], ["O", 0.1399, 0.605, 0.7512], ["O", 0.1506, 0.9622, 0.9159], ["O", 0.2704, 0.7704, 0.9035], ["Hf", 0.572, 0.1964, 0.6699], ["O", 0.6422, 0.3174, 0.6351], ["O", 0.8176, 0.6417, 0.6997], ["O", 0.9969, 0.9752, 0.7604], ["Hf", 0.1017, 0.3922, 0.8495], ["O", 0.5793, 0.3535, 0.6944], ["O", 0.3647, 0.3413, 0.774], ["O", 0.0315, 0.3302, 0.6794], ["O", 0.3405, 0.7423, 0.793], ["Si", 0.696, 0.4864, 0.7151], ["O", 0.8493, 0.7123, 0.8414], ["O", 0.9295, 0.6464, 0.9061], ["O", 0.1078, 0.8481, 0.7401], ["O", 0.1364, 0.2393, 0.7272], ["Hf", 0.7893, 0.7785, 0.6698], ["O", 0.2856, 0.3855, 0.8466], ["O", 0.5238, 0.2182, 0.7828], ["O", 0.836, 0.6827, 0.6373], ["O", 0.3661, 0.5648, 0.7533], ["O", 0.7704, 0.2644, 0.6798], ["Hf", 0.4745, 0.3384, 0.9396], ["Hf", 0.3367, 0.3827, 0.7315], ["O", 0.1268, 0.6755, 0.6893], ["Si", 0.3977, 0.7255, 0.8242], ["O", 0.6526, 0.6211, 0.9203], ["O", 0.0514, 0.5219, 0.8774], ["Hf", 0.9178, 0.4681, 0.9198], ["Si", 0.454, 0.4826, 0.8389], ["O", 0.0291, 0.7723, 0.7964], ["O", 0.5074, 0.7381, 0.8958], ["O", 0.177, 0.3374, 0.6339], ["O", 0.6477, 0.3509, 0.9623], ["Si", 0.8737, 0.6475, 0.8114], ["O", 0.4647, 0.6181, 0.8173], ["Si", 0.1738, 0.0539, 0.6541], ["Hf", 0.0123, 0.6368, 0.7245], ["O", 0.5553, 0.561, 0.8666], ["Si", 0.0371, 0.9981, 0.9313], ["O", 0.4798, 0.5303, 0.6366], ["Hf", 0.3201, 0.9395, 0.9305], ["Hf", 0.115, 0.0438, 0.7178], ["O", 0.4824, 0.0048, 0.6382], ["Si", 0.903, 0.3119, 0.6576], ["Si", 0.4449, 0.6194, 0.6637], ["O", 0.9762, 0.5006, 0.9634], ["O", 0.5571, 0.0124, 0.8924], ["O", 0.6827, 0.8168, 0.9629], ["O", 0.8509, 0.1751, 0.6353], ["O", 0.4494, 0.9921, 0.6942], ["O", 0.6674, 0.9578, 0.7148], ["O", 0.5676, 0.2256, 0.8579], ["O", 0.3345, 0.1732, 0.9642], ["O", 0.3953, 0.4342, 0.9117], ["Si", 0.309, 0.6802, 0.7591], ["O", 0.1848, 0.8354, 0.9637], ["O", 0.0203, 0.9901, 0.9664], ["Si", 0.1736, 0.3304, 0.6687], ["O", 0.4034, 0.8237, 0.7395], ["O", 0.3212, 0.1511, 0.6355], ["O", 0.8809, 0.1806, 0.9624], ["O", 0.7652, 0.6252, 0.7845], ["O", 0.8157, 0.4628, 0.7327], ["O", 0.8474, 0.1249, 0.7687], ["Si", 0.0328, 0.2629, 0.9426], ["Si", 0.585, 0.1807, 0.8906], ["O", 0.1878, 0.9645, 0.6815], ["O", 0.3187, 0.466, 0.6836], ["O", 0.4774, 0.9846, 0.9613], ["O", 0.8832, 0.0455, 0.8213], ["O", 0.8275, 0.6768, 0.965], ["O", 0.5435, 0.4367, 0.8176], ["O", 0.5098, 0.8628, 0.8433], ["O", 0.9597, 0.2147, 0.8672], ["O", 0.5909, 0.6601, 0.6829], ["O", 0.7481, 0.9423, 0.8725], ["Hf", 0.2864, 0.8252, 0.6666], ["O", 0.8778, 0.8653, 0.9204], ["Si", 0.0904, 0.903, 0.7734], ["Si", 0.3724, 0.1897, 0.7704], ["Si", 0.4989, 0.8842, 0.7101], ["O", 0.5782, 0.5023, 0.7365], ["O", 0.1727, 0.8437, 0.634], ["O", 0.6528, 0.7858, 0.7665], ["O", 0.4257, 0.7525, 0.6852], ["Hf", 0.6506, 0.3039, 0.8185], ["O", 0.0555, 0.1508, 0.9226], ["Hf", 0.5688, 0.5783, 0.7778], ["O", 0.2634, 0.6403, 0.8476], ["O", 0.1361, 0.7958, 0.8587], ["O", 0.3379, 0.6653, 0.6388]]}, "definitions": "The barrier for holes is the channel's valence edge less the insulator's, and that for electrons is the insulator's conduction edge less the channel's. By our own rule, the glass's valence edge passes over one filled level for every 20 anions, which in oxides usually puts it 0.2 to 0.7 eV under the highest, and with nitrogen can put it further. Its conduction edge passes over up to as many empty levels that are spread over fewer than ten atoms.", "run_times": ["r²SCAN and HSE06 on the channel's crystal (8 atoms): 8 s on 16 vCPUs (Intel Xeon).", "melt, quench and vibrations of the glass with PET-MAD, 6 runs (105 atoms): 2,410 to 2,754 s each on 4 vCPUs (AMD EPYC).", "r²SCAN relaxation of the glass in the DFT code, 6 runs (105 atoms): 123 to 707 s each on 16 vCPUs (AMD EPYC, Intel Xeon).", "levels of the glass in the DFT code, once with HSE06 and twice with dielectric-dependent PBE0, 6 runs (105 atoms): 325 to 522 s each on 16 vCPUs (AMD EPYC).", "melt and quench of the insulator on the channel with PET-MAD, 10 runs (285 atoms): 1,143 to 1,670 s each on 16 vCPUs (AMD EPYC).", "r²SCAN relaxation of the stack in the DFT code, 10 runs (381 atoms): 181 to 527 s each on 16 vCPUs (AMD EPYC, Intel Xeon)."]}